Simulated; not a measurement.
{"formula": "CsBr", "space_group": "Pm-3m", "property": "an insulator's optical gap, which is its quasiparticle gap less the exciton's binding", "method": {"name": "G₀W₀ with the Bethe–Salpeter equation, starting from the crystal as relaxed in r²SCAN+rVV10", "program": "dft", "as_run": ["Optical gap by G₀W₀ and the Bethe–Salpeter equation, in the DFT code, from r²SCAN's states on its structure from r²SCAN+rVV10. Spin–orbit coupling, phonons and the ions' screening are left out."], "by_quantity": ["optical gap: G₀W₀ and the Bethe–Salpeter equation, for the lowest exciton, which may be dark or indirect"], "in_general": "The lowest singlet exciton's binding energy is taken off G₀W₀'s gap from r²SCAN, which copper can make 1 eV too low. Spin–orbit coupling, phonons and the ions' screening are left out. The result missed 45 measured optical gaps above 3 eV by 0.4 eV on average, against HSE06's 0.8. It was 0.3 eV too high in d⁰ and f⁰ oxides under 5 eV, probably partly because our basis is incomplete, and averaged 0.3 too low above 5 eV. The DFT code calculates the quasiparticle levels and solves the equation. Our own scripts extrapolate both in k-points and basis, subtract the binding from the gap, and use the Wannier–Mott formula for an exciton that is too wide.", "caveats": ["No parameter was fitted to measurement, but r²SCAN is G₀W₀'s usual start here because it came nearest to measured gaps in tests, which may have included this crystal."]}, "notes": ["Optical gap by G₀W₀ and the Bethe–Salpeter equation, in the DFT code, from r²SCAN's states on its structure from r²SCAN+rVV10. Spin–orbit coupling, phonons and the ions' screening are left out."], "values": {"optical_gap_by_G₀W₀_and_the_Bethe–Salpeter_equation_in_eV": 6.77, "energy_of_the_lowest_direct_exciton_by_G₀W₀_and_the_Bethe–Salpeter_equation_in_eV": 6.77, "excess_of_the_least_direct_gap_over_the_band_gap_by_G₀W₀_before_the_exciton_in_eV": 0, "binding_energy_of_the_exciton_that_the_optical_gap_counts_in_eV": 0.62, "band_gap_by_G₀W₀_before_the_exciton_in_eV": 7.39, "is_found_to_have_a_dark_or_weak_lowest_exciton_with_no_bright_line_within_0.4_eV_(counted_as_no_if_its_brightness_isn't_calculated)": false}, "structure": {"cell": {"a": 4.261}, "sites": [["Cs", "1a", 0, 0, 0], ["Br", "1b", 0.5, 0.5, 0.5]], "relaxed_in": "r²SCAN+rVV10", "starting_structure": "a measured one from the Crystallography Open Database"}, "notes_on_the_results": {"notes": ["Band gap by G₀W₀: 7.39 eV, direct, at Γ. Other k-points, in another valley or along a flat band, lie so near an edge in energy that whether the gap is direct is too close to tell. Taken at face value, the valence band is 0.02 eV lower at M than at Γ.", "On r²SCAN's bands, all moved by one shift, the equation binds the lowest singlet exciton by 0.74 eV below the least direct gap, with an electronic permittivity of 2.66 in the random-phase approximation, after numerical corrections to the 0.73 and 0.71 eV that meshes of 256 and 729 k-points give. On G₀W₀'s own levels, by a run on a coarse mesh, that becomes 0.62 eV.", "The lowest singlet (3 states alike) is bright.", "Optical gap: 6.77 eV, with a numerical error of about 0.07 eV."], "on_the_method": {"uncertainty_of_the_calculation": {"optical gap": "0.07 eV"}}}, "run_times": {"this_calculation": ["G₀W₀@r²SCAN quasiparticle energies with their ground state, 6 runs (2 atoms): from 4 s (2×2×2 k-mesh, 184 bands, 100 eV screening cutoff) to 4.1 min (2×2×2 k-mesh, 1,418 bands, 400 eV screening cutoff) on 4 vCPUs (AMD EPYC), summing to 5.8 min.", "r²SCAN+rVV10 single point with band energies (2 atoms, 108 k-points, bands at 10 k-points): 1 s on 4 vCPUs (AMD EPYC).", "r²SCAN single point, 2 runs (2 atoms): 1 s (108 k-points) and 1 s (500 k-points) on 4 vCPUs.", "r²SCAN single point with band energies, 4 runs (2 atoms): from 1 s (108 k-points, bands at 2 k-points) to 3 s (108 k-points, bands at 48 k-points) on 4 vCPUs, summing to 7 s.", "r²SCAN DFPT permittivity and Born charges with their ground state (2 atoms, 128 k-points, 128-point k-mesh for the field's response in a reduced basis, 768-point k-mesh for the sum of the electric susceptibility): 9 s on 4 vCPUs (AMD EPYC).", "BSE@r²SCAN singlet and triplet excitons with their ground state and RPA screening, 5 runs (2 atoms): from 3 s (54 k-points, 3 valence and 3 conduction bands, 62 empty bands in the screening, 50 eV screening cutoff) to 34 s (9×9×9 k-mesh, 3 valence and 3 conduction bands, 62 empty bands in the screening, 50 eV screening cutoff) on 16 vCPUs, summing to 55 s.", "BSE@G₀W₀@r²SCAN singlet exciton with its quasiparticle energies and ground state (2 atoms, 256 k-points, 3 valence and 3 conduction bands, 176 empty bands in the screening, 100 eV screening cutoff): 61 s on 16 vCPUs (Intel Xeon).", "Together these used 55 vCPU-minutes."]}}